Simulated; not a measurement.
{"formula": "C9H6F3NOS", "space_group": "P2_1", "property": "band gap", "method": {"name": "HSE06, without phonons or spin–orbit coupling, but for the values that name the coupling", "program": "dft", "known_error": "In our tests on crystals of molecules or rare-gas atoms, HSE06's gap was 2 to 4.6 eV narrower than our G₀W₀'s and 3.8 narrower than one measured band gap, though 0.3 above one edge of absorption."}, "notes": ["HSE06's band edges were sought on its k-mesh, at points where the ground state's bands lie at or near their edges, and where its own levels pointed to a narrower gap. So a place that symmetry doesn't fix is usually taken from those bands, and is only rough.", "Coordinates of k are in the reciprocal axes of the conventional cell."], "structure": {"cell": {"a": 8.86, "b": 5.373, "c": 9.929, "beta": 105.48}, "sites": [["C", "2a", 0.0326, 0, 0.3121], ["C", "2a", 0.1393, 0.5694, 0.9209], ["C", "2a", 0.1554, 0.0168, 0.4505], ["C", "2a", 0.1704, 0.3555, 0.85], ["C", "2a", 0.2312, 0.6321, 0.0534], ["C", "2a", 0.3006, 0.8671, 0.445], ["C", "2a", 0.2943, 0.1987, 0.9149], ["C", "2a", 0.3535, 0.4744, 0.1157], ["C", "2a", 0.3843, 0.2594, 0.0477], ["H", "2a", 0.0818, 0.0674, 0.6153], ["H", "2a", 0.194, 0.2107, 0.4684], ["H", "2a", 0.2076, 0.7981, 0.1061], ["H", "2a", 0.3176, 0.0336, 0.8611], ["H", "2a", 0.4258, 0.5182, 0.2192], ["H", "2a", 0.4802, 0.1384, 0.0994], ["O", "2a", 0.1014, 0.9225, 0.5595], ["N", "2a", 0.0708, 0.3232, 0.7183], ["S", "2a", 0.0209, 0.2229, 0.1835], ["F", "2a", 0.2684, 0.6235, 0.4223], ["F", "2a", 0.3612, 0.9484, 0.3421], ["F", "2a", 0.4131, 0.8864, 0.5653]], "relaxed_in": "r²SCAN+rVV10", "starting_structure": "a measured one from the Crystallography Open Database"}, "values": {"band_gap_eV": 4.34, "gap_type": "direct", "valence_top_at": "near k = (0.5, 0.48, −0.47)", "conduction_bottom_at": "near k = (0.5, 0.48, −0.47)", "least_direct_gap_eV": 4.34, "band_gap_with_spin_orbit_eV": 4.34}, "ground_state": {"method": "r²SCAN+rVV10", "program": "dft", "energy_above_hull_meV_per_atom": 281, "band_gap_eV": 3.61, "magnetic_order": "none"}, "notes_on_the_results": {"notes": ["The valence bands are as high at the zone-boundary point k = (0.5, 0.5, 0), to within 0.01 eV.", "The conduction bands are as low at a point near k = (0.41, 0.43, −0.19), to within 0.01 eV.", "Spin–orbit coupling doesn't change the gap in r²SCAN on this structure, and so is taken not to change HSE06's.", "The remaining notes are on the crystal's structure and ground state.", "Its volume ends 8% smaller than in the measured structure from which it began. The calculation leaves out thermal and zero-point expansion."]}, "run_times": {"this_property": ["HSE06 single point with band energies (42 atoms, 12 k-points, bands at 8 k-points): 34 s on 16 vCPUs (AMD EPYC).", "r²SCAN single point (42 atoms, 24 k-points): 21 s on 4 vCPUs (AMD EPYC).", "r²SCAN single point (42 atoms, 96 k-points): 16 s on 16 vCPUs (AMD EPYC).", "r²SCAN single point with band energies, 5 runs (42 atoms, 24 k-points): from 11 s (bands at 15 k-points) to 20 s (bands at 73 k-points) on 16 vCPUs (AMD EPYC), summing to 80 s.", "r²SCAN+SOC single point with band energies (42 atoms, 24 k-points, with a search for the band edges over many further k-points): 1.9 min on 16 vCPUs (AMD EPYC).", "Together these used 66 vCPU-minutes.", "Of these, the runs added for a study of the band edges with spin–orbit coupling (methods run: r²SCAN, r²SCAN+SOC) used 57 vCPU-minutes.", "A calculation may also rest on runs that weren't added for it."]}}